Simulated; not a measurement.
{"formula": "Bi2Te2S", "space_group": "R-3m", "property": "point defect", "of": {"defect": "interstitial S"}, "method": {"name": "HSE06 supercell at one k-point, with the atoms held where r²SCAN+rVV10 left them after a search in PBEsol, and corrected for its size", "program": "VASP 6.6.1, with our DFT code for the band gap and the permittivities, our DFT code for the step to the valence-band top, and pydefect 0.10.1 for the correction", "known_error": "This sort of defect wasn't checked systematically, but donors' levels deeper than 0.1 eV were 0.3 eV from measured ones on average, and anion vacancies' 0.5 eV. Any check of this hybrid's levels against measurement, here or in the notes, used r²SCAN's step from the supercell's highest filled level to the valence-band top. None was repeated with the hybrid's own step, which is used here. That step is calculated in our DFT code, and is taken to be the same in VASP."}, "notes": ["Charges from +2 to −2 were calculated, in a supercell of 50 atoms whose images lie 11.3 Å apart. There, at one mean-value k-point, away from Γ, VASP relaxed 17 defect structures with PBEsol, and then, with r²SCAN+rVV10, the best at each charge that the defect held. A relaxation stops, often at its first step in the second functional, once it is predicted to gain under 4 meV more in the first or 8 meV in the second, and that gain is counted. One that runs out of steps may have up to 50 meV left. The size correction (after Kumagai and Oba) uses a static permittivity of 16 to 84 by axis.", "Only its likeliest places were calculated, so a lower one may have been missed. Only the nearest neighbours are listed, so longer bonds may be left out.", "The remaining notes are on the crystal's structure and ground state.", "The ground state's two gaps alone don't show whether spin–orbit coupling has inverted the bands.", "Without spin–orbit coupling, the gap in r²SCAN+rVV10 of a compound of Pb, Bi or Po can be far wider than the real one, as it is in PbTe and Bi₂Te₃.", "With spin–orbit coupling a gap in r²SCAN+rVV10 is usually too narrow, unless the bands are inverted, so it needn't be nearer the real one than the gap without."], "caution": "Some of these results are doubtful; see the notes after them.", "structure": {"cell": {"a": 4.256, "c": 30.538}, "sites": [["Bi", "6c", 0, 0, 0.3901], ["Te", "6c", 0, 0, 0.2185], ["S", "3a", 0, 0, 0]], "relaxed_in": "r²SCAN+rVV10", "starting_structure": "a measured one from the Crystallography Open Database"}, "values": {"host_band_gap_eV": 0.78, "stable_charges": [2, 0], "transition_levels": [{"charges": "+2/0", "above_valence_band_eV": 0.11, "below_conduction_band_eV": 0.68}]}, "ground_state": {"method": "r²SCAN+rVV10", "program": "our DFT code", "energy_above_hull_meV_per_atom": 0, "magnetic_order": "none"}, "notes_on_the_results": {"notes": ["VASP then ran HSE06 on three of the defect's structures and on the perfect cell, with the atoms held. Those are the states that were stable in r²SCAN or might become so, and the hybrid hasn't tested any other charge. The valence-band top is the perfect cell's highest level, moved by HSE06's own step from its k-point to the true top, and the gap of 0.8 eV is HSE06's by our DFT code. These values leave out spin–orbit coupling, which narrows the ground state's gap by 0.41 eV. The step from the perfect cell's highest filled level to the valence-band top is 0.26 eV, by two HSE06 runs in our DFT code on r²SCAN+rVV10's structures: the perfect supercell at its one k-point, and the crystal's own cell on a k-mesh. Having only one k-point shifts that level, usually downwards through the exact exchange, and counting the step from it cancels that error.", "As the Fermi level rises through the gap, the defect's charge goes from +2 to 0. (+2/0) lies 0.11 eV above the valence-band top and 0.68 eV below the conduction-band bottom. It takes more than one electron at once (negative U), and there the charge +1 lies 0.12 eV higher. No negative state was found to be stable in the gap.", "Counting from the valence-band top, the study from r²SCAN+rVV10's energies, in the same gap, has (+2/0) at 0.11 eV.", "At a charge of 0, it has 1 Te at 2.35 Å and 1 Bi at 2.65 Å, and one Te atom has moved 0.9 Å away from it. At a charge of +2, it has 3 Te at 2.47 to 2.70 Å.", "That near the valence-band top, and at so high a charge, (+2/0) may not lie in the gap at all, given the error of the correction for the cell's size.", "The remaining notes are on the crystal's structure and ground state.", "Learned potentials relaxed some other structures of this formula and put them higher, and DFT didn't calculate them, so one may still be lower."]}, "run_times": {"this_property": ["Our DFT code, r²SCAN single point, 2 runs (5 atoms): 3 s (64 k-points) and 5 s (338 k-points) on 4 vCPUs (AMD EPYC).", "Our DFT code, r²SCAN single point with band energies, 3 runs (5 atoms): from 3 s (169 k-points, bands at 3 k-points) to 6 s (169 k-points, bands at 88 k-points) on 4 vCPUs, summing to 14 s.", "Our DFT code, HSE06 single point with band energies (5 atoms, 100 k-points, bands at 3 k-points): 28 s on 16 vCPUs (AMD EPYC).", "Our DFT code, r²SCAN DFPT Γ-point phonons, permittivity and Born charges with their ground state (5 atoms, 338 k-points, further k-points of its own for the field's response): 2.3 min on 4 vCPUs (Intel Xeon 6975P-C).", "pydefect, finite-size charge corrections, 18 runs: 2 to 3 s each on 4 vCPUs, summing to 41 s.", "Our DFT code, HSE06 single point of the perfect supercell for the step to the valence-band top (50 atoms, 1 k-point): 14 s on 16 vCPUs (Intel Xeon).", "Our DFT code, HSE06 single point with band edges for the step to the valence-band top (5 atoms, 147 k-points): 9 s on 16 vCPUs (Intel Xeon).", "Its runs, timed or not, include those on the perfect crystal, and the semilocal search for the defect's structures."]}}